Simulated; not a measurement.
{"formula": "La3Ga5HfO14", "space_group": "P321", "property": "lattice thermal conductivity", "of": {"temperature_K": 300}, "method": {"name": "the phonons' Boltzmann equation with three-phonon, four-phonon and isotope scattering, and wave-like tunnelling between branches, on forces from r²SCAN", "program": "The DFT code, phono3py 4.13 and FourPhonon 1.3, with our own scripts for the force constants", "known_error": "In our test of r²SCAN near 300 K on 44 crystals that are bonded in three dimensions, it lay typically 13% above single crystals' measured values and 50% above polycrystals', and one in ten was off by a factor of 2."}, "notes": ["The crystal is taken as perfectly ordered, and any mixing of its elements on one kind of site, as in a solid solution, would usually lower the conductivity, and greatly if their masses differ widely.", "The conductivity is a mean over directions, for the perfect lattice as it is at 0 K, whether or not that survives to this temperature.", "The force constants were fitted to the forces in 62 randomly displaced supercells, with Born charges found by perturbation theory with r²SCAN.", "The strongest bonds set the cubic forces' share, which says little of a loosely held atom.", "The carriers' medians are weighted by the heat that each mode carries, and that of the free path needn't be the product of the other two. These medians follow whichever modes still carry the heat, so more scattering can raise them.", "Branches are counted from the lowest at each wavevector.", "The phonons' mesh has 225 wavevectors, and a listed mode's share of the heat is that of all its equivalent wavevectors together. The modes nearest Γ also stand for the longer waves that the mesh misses, so their shares, and those of the lowest frequencies, depend on the mesh. The four-phonon rates are sampled at random, so the lifetime and share of a mode that is scattered mostly that way can be far off.", "Tunnelling between branches is in the conductivity, and is left out of the shares of the heat and of the medians.", "An element's sites are numbered in the order in which the structure lists them.", "Wavevectors q are in the reciprocal axes of the conventional cell.", "The values leave out spin–orbit coupling.", "The remaining notes are on the crystal's structure and ground state.", "The gap in r²SCAN is typically 20 to 30% too narrow, by our tests."], "structure": {"cell": {"a": 8.297, "c": 5.16}, "sites": [["La", "3e", 0.4264, 0, 0], ["Ga", "2d", "1/3", "2/3", 0.469], ["Ga", "3f", 0.7536, 0, 0.5], ["Hf", "1a", 0, 0, 0], ["O", "2d", "1/3", "2/3", 0.8185], ["O", "6g", 0.0829, 0.2281, 0.7568], ["O", "6g", 0.1469, 0.6879, 0.3034]], "relaxed_in": "r²SCAN", "starting_structure": "a calculated one from the Materials Project"}, "values": {"conductivity_W_per_m_K": 1.4, "conductivity_by_axis_W_per_m_K": {"a": 1.2, "b": 1.2, "c": 1.8}, "isotopically_pure_conductivity_W_per_m_K": 1.4, "conductivity_in_100_nm_grains_W_per_m_K": 1.3, "conductivity_by_axis_within_one_100_nm_grain_W_per_m_K": {"a": 1.2, "b": 1.2, "c": 1.6}, "frequency_below_which_heat_is_carried_in_100_nm_grains_cm-1": {"50%": 61, "90%": 283}, "percent_of_heat_by_the_lowest_three_branches_in_100_nm_grains": 48, "lattice_thermal_diffusivity_mm2_per_s": 0.58, "isochoric_heat_capacity_MJ_per_m3_K": 2.4, "heat_carriers": {"median_free_path_nm": 6.6, "median_speed_km_per_s": 2.2, "median_lifetime_ps": 2.6, "percent_of_heat_capacity_that_carries_half_the_heat": 0.94}, "frequency_below_which_heat_is_carried_cm-1": {"50%": 57, "90%": 269}, "percent_of_heat_by_frequency_cm-1": {"0 to 50": 47, "50 to 100": 24, "100 to 150": 9, "150 to 200": 5, "200 to 250": 4, "250 to 300": 4, "300 to 350": 2, "350 to 400": 1, "400 to 450": 1, "over 450": 5}, "percent_of_heat_by_branch": {"1": 19, "2": 28, "3": 6, "4": 12, "5": 3, "6": 2, "7 to 69": 32}, "modes_that_carry_the_most_heat": [{"branch": 2, "at": "q = (1/5, 0, 0)", "equivalent_wavevectors": 6, "frequency_cm-1": 25, "speed_km_per_s": 2.6, "lifetime_ps": 10, "percent_of_heat": 5.7}, {"branch": 1, "at": "q = (1/5, 0, 0)", "equivalent_wavevectors": 6, "frequency_cm-1": 23, "speed_km_per_s": 2.4, "lifetime_ps": 9.7, "percent_of_heat": 4.5}, {"branch": 2, "at": "q = (0, 1/5, 1/9)", "equivalent_wavevectors": 6, "frequency_cm-1": 34, "speed_km_per_s": 2.7, "lifetime_ps": 8.8, "percent_of_heat": 4.0}, {"branch": 4, "at": "q = (1/5, 0, 0)", "equivalent_wavevectors": 6, "frequency_cm-1": 49, "speed_km_per_s": 4.3, "lifetime_ps": 2.6, "percent_of_heat": 3.9}, {"branch": 4, "at": "q = (0, 1/5, 1/9)", "equivalent_wavevectors": 6, "frequency_cm-1": 63, "speed_km_per_s": 4.3, "lifetime_ps": 3.0, "percent_of_heat": 3.7}, {"branch": 1, "at": "q = (0, 0, 1/9)", "equivalent_wavevectors": 2, "frequency_cm-1": 20, "speed_km_per_s": 2.8, "lifetime_ps": 19, "percent_of_heat": 3.2}, {"branch": 2, "at": "q = (0, 0, 1/9)", "equivalent_wavevectors": 2, "frequency_cm-1": 21, "speed_km_per_s": 2.6, "lifetime_ps": 20, "percent_of_heat": 2.9}, {"branch": 2, "at": "q = (1/5, 1/5, 1/9)", "equivalent_wavevectors": 12, "frequency_cm-1": 48, "speed_km_per_s": 2.3, "lifetime_ps": 5.3, "percent_of_heat": 2.9}], "heat_capacity_weighted_anharmonic_linewidth_percent_of_frequency": 3.6, "cubic_forces_at_classical_thermal_displacements_percent_of_harmonic": 16, "four_phonon_percent_of_heat_carrying_phonons_scattering": 18, "tunnelling_percent_of_conductivity": 38}, "ground_state": {"method": "r²SCAN", "program": "dft", "energy_above_hull_meV_per_atom": 2, "magnetic_order": "none"}, "notes_on_the_results": {"notes": ["The conductivity would be 18% higher without four-phonon scattering, and unchanged in the relaxation-time approximation.", "Our own correction for the longest sound waves, which phono3py's mesh samples poorly, gives 9% of the conductivity.", "The grains' walls are taken to scatter every phonon. The conductivity in grains includes 0.53 W/(m K) of tunnelling, which was calculated again with the walls' scattering added to the modes' widths. The values by axis within one grain include tunnelling.", "Tunnelling isn't calculated again for the mean values without four-phonon scattering and with one isotope of each element, but is held at 0.53 W/(m K).", "By the fitted force constants, the lowest optical mode at Γ is 35 cm⁻¹, with 63% of its kinetic energy on O (58% on O3) and 27% on La; and the lowest mode of the waves that double the cell, at M, is 49 cm⁻¹, moving the atoms mostly perpendicular to c, with 35% of its kinetic energy on La, 25% on Hf, 23% on Ga (15% on Ga2) and 17% on O. Under 40 cm⁻¹ the fit can be off by tens of cm⁻¹, and can hide a weak instability. A mode can be low because its atoms are heavy, so these shares needn't show which atom is held most loosely.", "A separate calculation of its harmonic spectrum, by frozen waves, found no imaginary mode at its own wavevectors."]}, "run_times": {"this_property": ["Drawing of randomly displaced supercells: 2 s on 4 vCPUs (AMD EPYC).", "r²SCAN single point, 56 runs: from 10 s (92 atoms, 3 k-points) to 33 s (115 atoms, 2×2×2 k-mesh) on 16 vCPUs, summing to 15 min.", "r²SCAN single point, 10 runs: from 26 s to 29 s (both of those: 69 atoms, 4 k-points) on 4 vCPUs (AMD EPYC), summing to 4.7 min.", "r²SCAN DFPT permittivity and Born charges with their ground state (23 atoms, 36 k-points, further k-points of its own for the field's response): 20 s on 16 vCPUs (AMD EPYC).", "phono3py and FourPhonon, phonon Boltzmann transport with three-phonon scattering and randomly sampled four-phonon processes, after a fit of force constants to given forces (23 atoms, 225 three-phonon q-points): 4.1 min on 16 vCPUs (AMD EPYC).", "Together these used 5.4 vCPU-hours."]}}